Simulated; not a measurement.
{"formula": "Tl4GeSiS6", "space_group": "P1", "property": "spin–orbit splittings at the band edges", "method": {"name": "r²SCAN with spin–orbit coupling", "program": "dft", "known_error": "In our tests on 11 semiconductors with no atom heavier than tellurium, r²SCAN's split-off energies were typically 5% under the measured ones (in Carrier and Wei, arXiv:cond-mat/0403409), while its gaps are usually too narrow, and its spin splittings have had only one test against measurement (Sakano et al., arXiv:1205.3005)."}, "notes": ["The bands, and so the gap, were made self-consistent with spin–orbit coupling, with no atom moved.", "Coordinates of k are in the reciprocal axes of the conventional cell.", "The remaining notes are on the crystal's structure and ground state.", "The gap in r²SCAN+rVV10 is typically 20 to 30% too narrow, by our tests."], "structure": {"cell": {"a": 6.689, "b": 6.597, "c": 8.36, "alpha": 90.88, "beta": 68.49, "gamma": 68.04}, "sites": [["Tl", "1a", 0, 0, 0], ["Tl", "1a", 0.1413, 0.2563, 0.4384], ["Tl", "1a", 0.3661, 0.3743, 0.7804], ["Tl", "1a", 0.5122, 0.6236, 0.2226], ["Ge", "1a", 0.6856, 0.7692, 0.7929], ["Si", "1a", 0.8235, 0.8628, 0.4272], ["S", "1a", 0.0008, 0.6156, 0.2054], ["S", "1a", 0.0136, 0.7948, 0.5977], ["S", "1a", 0.4978, 0.0274, 0.0225], ["S", "1a", 0.5009, 0.8434, 0.606], ["S", "1a", 0.7493, 0.1873, 0.3782], ["S", "1a", 0.7667, 0.4302, 0.8387]], "relaxed_in": "r²SCAN+rVV10", "starting_structure": "a calculated one from the Open Quantum Materials Database"}, "values": {"r²SCAN_gap_without_the_coupling_eV": 1.98, "r²SCAN_gap_with_the_coupling_eV": 1.88, "valence_top_at": "near k = (0.58, 0.37, −0.04)", "conduction_bottom_at": "near k = (−0.05, 0.2, 0.42)", "valence_spin_splitting_meV": 4, "conduction_spin_splitting_meV": 41}, "ground_state": {"method": "r²SCAN+rVV10", "program": "dft", "energy_above_hull_meV_per_atom": 1, "magnetic_order": "none"}, "notes_on_the_results": {"notes": ["Without the coupling, neither edge is a threefold level that lies clear of the other bands, so no split-off energy is given.", "Spins at the valence edge: the band's two branches lie 4.1 meV apart. The edge is a valley away from the k-points at which time reversal makes them meet, so it has no linear coefficient. Of such points the band comes nearest to the edge at the zone-boundary point k = (0.5, 0.5, 0), 29 meV lower, near which its branches part by 2αk, with α of 0.07 eV Å roughly along [3 0 −1] and under 0.05 across it.", "Spins at the conduction edge: the band's two branches lie 41 meV apart, with their spins roughly along [3 1 0]. The edge is a valley away from the k-points at which time reversal makes them meet, so it has no linear coefficient. Of such points the band comes nearest to the edge at the zone-boundary point k = (0.5, 0, 0.5), 122 meV higher, near which its branches part by 2αk, with α of 0.34 eV Å roughly along [1 −3 −3] and 0.05 across it."]}, "run_times": {"this_property": ["r²SCAN single point (12 atoms, 36 k-points): 22 s on 4 vCPUs (Intel Xeon).", "r²SCAN single point (12 atoms, 120 k-points): 13 s on 16 vCPUs (Intel Xeon).", "r²SCAN single point with band energies, 2 runs (12 atoms, 36 k-points): 10 s (bands at 102 k-points) and 11 s (bands at 38 k-points) on 16 vCPUs.", "r²SCAN single point with band energies (12 atoms, 36 k-points, bands at 15 k-points): 30 s on 4 vCPUs (Intel Xeon).", "r²SCAN+SOC single point with band energies (12 atoms, 36 k-points, with a search for the band edges over many further k-points): 57 s on 16 vCPUs (Intel Xeon).", "Together these used 28 vCPU-minutes."]}}